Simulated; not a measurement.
{"formula": "Cd2OS", "space_group": "I-42d", "property": "second-order optical susceptibility", "method": {"name": "r²SCAN perturbation theory to third order, for the electrons at low frequency with the ions held", "program": "The DFT code, with our own scripts for the figures over directions", "known_error": "The error of these figures isn't known, since our tests against measurement counted no such run."}, "notes": ["The response has local fields but no excitons, and keeps r²SCAN's own gap, which is about 0.7 eV on its k-mesh, though a mesh can miss the band edges.", "A direction in square brackets is a lattice vector's.", "The remaining notes are on the crystal's structure and ground state.", "The gap of an oxide of Zn, Cd, In or tetravalent Sn in r²SCAN is often half the real one."], "caution": "Some of these results are doubtful; see the notes after them.", "structure": {"cell": {"a": 5.477, "c": 10.806}, "sites": [["Cd", "8d", 0.1973, 0.25, 0.125], ["O", "4a", 0, 0, 0], ["S", "4b", 0, 0, 0.5]], "relaxed_in": "r²SCAN", "starting_structure": "a calculated one from the Alexandria database"}, "values": {"powder_d_pm_per_V": null, "largest_d_with_pump_and_harmonic_polarised_alike_pm_per_V": null}, "ground_state": {"method": "r²SCAN", "program": "dft", "energy_above_hull_meV_per_atom": 72, "magnetic_order": "none"}, "notes_on_the_results": {"notes": ["This run failed a check, so its figures are only in these notes, as calculated, and aren't given as values. In r²SCAN the least direct gap is only 0.65 eV, under our limit of 0.7 eV, below which a response of third order depends strongly on the gap, and may not be converged.", "d = χ⁽²⁾/2 in pm/V, with x, y and z along a, b and c: d₁₄ = +20.4, and symmetry gives the rest.", "Kurtz and Perry's root mean square over orientations, as for a powder, is 17.2 pm/V. With the pump and its harmonic polarised alike, d reaches 23.5 pm/V, along [221].", "The electrons' refractive index at low frequency is 2.454 for light polarised across c and 2.494 along it. Miller's ratio, the powder's d over the cube of the mean susceptibility of 5.09, is 0.131 pm/V. The run bounds its own numerical error at 0.05 pm/V in an entry of d."]}, "run_times": {"this_property": ["r²SCAN DFPT Raman tensors and χ⁽²⁾ with their ground state (8 atoms, 5×5×5 k-mesh, 8×8×8 k-mesh for the density and further k-points of its own for the field's response): 5.6 min on 16 vCPUs (AMD EPYC)."]}}